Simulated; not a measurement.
{"formula": "ZnScRhO4", "space_group": "Imma", "property": "phonon spectrum", "method": {"name": "harmonic phonons by finite displacements in r²SCAN", "program": "The DFT code for the forces and phonopy 4.13 for the interpolation, with our own scripts for the force constants and sums", "known_error": "In our tests of r²SCAN on insulators without moments, the highest optical frequency at Γ, without any longitudinal shift, was typically 1.3% from the measured one (91 crystals) and the entropy at 298 K 1.2% (62), with nine in ten within about 6 and 4%, but one soft polar mode was 30% too low."}, "notes": ["The force constants are from frozen waves at 5 distinct wavevectors, on a superlattice that is at least 12 Å across.", "The LO–TO splitting is from Born charges and ε∞ found by perturbation theory with r²SCAN.", "The optical frequencies at Γ are without the shift of the longitudinal modes.", "The sums over the modes are given whether or not the crystal survives to each temperature, and leave out anharmonicity and thermal expansion.", "An instability between the calculated wavevectors could be missed, as could a weak one to a uniform strain.", "The Debye temperature is that of a Debye spectrum with the same mean frequency, and can lie far from the usual one, which rests on the sound waves.", "The dispersion's lines are in the reciprocal axes of the conventional cell, and run from Γ up to the wave that doubles the primitive cell. A point with * is interpolated, which is least sure for the lowest branches, and can make a real mode imaginary. At ζ = 0 the longitudinal modes have their shift for that direction.", "Wavevectors q are in the reciprocal axes of the conventional cell.", "The remaining notes are on the crystal's structure and ground state.", "The gap of an oxide of Zn, Cd, In or tetravalent Sn in r²SCAN is often half the real one."], "values": {"has_imaginary_modes": false, "highest_frequency_cm-1": 667, "optical_frequencies_at_gamma_cm-1": [124, 127, 153, 162, 163, 164, 169, 171, 195, 226, 232, 239, 310, 315, 390, 390, 400, 408, 419, 423, 423, 440, 443, 447, 459, 465, 479, 488, 490, 500, 504, 554, 554, 560, 562, 577, 580, 632, 648], "highest_longitudinal_frequency_at_gamma_cm-1": 661, "frequencies_at_zone_boundary_cm-1": {"q = (0, 1/2, 1/2)": [87, 90, 111, 111, 127, 134, 161, 161, 169, 182, 220, 228, 237, 265, 282, 287, 289, 313, 404, 407, 411, 412, 430, 431, 435, 451, 465, 466, 483, 499, 502, 509, 513, 514, 538, 551, 560, 576, 585, 599, 623, 662], "q = (1/2, 0, 1/2)": [90, 94, 115, 120, 120, 128, 147, 180, 185, 192, 200, 210, 217, 233, 240, 242, 276, 378, 396, 398, 402, 405, 411, 430, 439, 441, 460, 475, 486, 492, 514, 517, 526, 539, 540, 544, 547, 566, 589, 609, 631, 667], "q = (0, 0, 1)": [98, 108, 119, 123, 129, 140, 158, 168, 174, 195, 202, 210, 216, 222, 243, 304, 307, 381, 396, 409, 416, 422, 425, 429, 437, 444, 451, 471, 477, 503, 506, 509, 516, 534, 536, 556, 564, 568, 571, 572, 622, 659], "q = (1/2, 1/2, 0)": [100, 100, 130, 130, 150, 150, 166, 166, 205, 205, 216, 216, 234, 234, 246, 246, 295, 295, 403, 403, 412, 412, 425, 425, 444, 444, 474, 474, 486, 486, 514, 514, 526, 526, 540, 540, 560, 560, 608, 608, 624, 624]}, "dispersion_cm-1": {"(ζ, 0, 0)": {"ζ = 0": [0, 0, 0, 124, 140, 153, 162, 163, 164, 171, 177, 195, 226, 232, 239, 312, 315, 390, 390, 400, 408, 419, 423, 433, 440, 443, 447, 459, 465, 479, 488, 490, 504, 548, 554, 554, 560, 562, 577, 632, 648, 661], "ζ = 1/2*": [86, 91, 125, 128, 139, 153, 156, 163, 165, 186, 189, 220, 221, 231, 233, 252, 276, 383, 391, 398, 399, 409, 415, 430, 434, 458, 458, 472, 480, 480, 494, 532, 532, 534, 535, 543, 553, 570, 596, 608, 625, 661], "ζ = 1": [98, 108, 119, 123, 129, 140, 158, 168, 174, 195, 202, 210, 216, 222, 243, 304, 307, 381, 396, 409, 416, 422, 425, 429, 437, 444, 451, 471, 477, 503, 506, 509, 516, 534, 536, 556, 564, 568, 571, 572, 622, 659]}, "(0, ζ, 0)": {"ζ = 0": [0, 0, 0, 124, 127, 153, 162, 164, 165, 169, 171, 195, 226, 232, 269, 310, 315, 390, 390, 400, 415, 419, 423, 440, 443, 447, 459, 465, 479, 488, 490, 500, 504, 521, 554, 560, 562, 577, 580, 632, 632, 648], "ζ = 1/2*": [82, 90, 114, 130, 138, 140, 147, 170, 175, 184, 206, 220, 238, 274, 281, 281, 297, 313, 406, 409, 417, 424, 427, 431, 433, 439, 459, 469, 476, 497, 501, 507, 515, 531, 534, 554, 564, 565, 574, 603, 638, 645], "ζ = 1": [98, 108, 119, 123, 129, 140, 158, 168, 174, 195, 202, 210, 216, 222, 243, 304, 307, 381, 396, 409, 416, 422, 425, 429, 437, 444, 451, 471, 477, 503, 506, 509, 516, 534, 536, 556, 564, 568, 571, 572, 622, 659]}, "(0, 0, ζ)": {"ζ = 0": [0, 0, 0, 124, 127, 153, 162, 163, 164, 169, 177, 195, 226, 239, 264, 310, 316, 390, 400, 405, 408, 419, 423, 423, 443, 443, 447, 459, 479, 488, 490, 500, 504, 516, 554, 554, 560, 577, 580, 620, 648, 657], "ζ = 1/2*": [58, 61, 121, 127, 134, 136, 150, 159, 162, 166, 177, 200, 223, 231, 269, 308, 311, 387, 394, 397, 422, 424, 428, 430, 434, 446, 449, 456, 478, 492, 499, 502, 514, 523, 544, 559, 559, 566, 588, 605, 628, 665], "ζ = 1": [98, 108, 119, 123, 129, 140, 158, 168, 174, 195, 202, 210, 216, 222, 243, 304, 307, 381, 396, 409, 416, 422, 425, 429, 437, 444, 451, 471, 477, 503, 506, 509, 516, 534, 536, 556, 564, 568, 571, 572, 622, 659]}}, "density_of_states": {"bin_width_cm-1": 40, "percent_of_modes": [0, 1, 5, 11, 8, 8, 5, 3, 1, 4, 14, 9, 10, 11, 5, 5, 2]}, "mean_frequency_cm-1": 368, "mean_frequency_by_element_cm-1": {"Zn": 181, "Sc": 277, "Rh": 244, "O": 469}, "debye_temperature_of_the_mean_frequency_K": 706, "widest_gap_cm-1": 0, "zero_point_energy_meV_per_atom": 68.4, "vibrational_free_energy_meV_per_atom": {"50 K": 68, "100 K": 67, "200 K": 60, "298 K": 45, "600 K": -36, "1000 K": -198}, "vibrational_entropy_J_per_K_mol_atoms": {"50 K": 0.8, "100 K": 3.8, "200 K": 11.0, "298 K": 17.7, "600 K": 32.6, "1000 K": 44.8}, "isochoric_heat_capacity_J_per_K_mol_atoms": {"50 K": 2.2, "100 K": 6.8, "200 K": 14.5, "298 K": 18.8, "600 K": 23.1, "1000 K": 24.3}, "isochoric_specific_heat_at_298_K_J_per_g_K": 0.476, "mean_on_site_force_constant_N_per_m": {"Zn": 155, "Sc": 251, "Rh": 466, "O": 221}, "rms_displacement_along_one_axis_at_298_K_Å": {"Zn": 0.077, "Sc": 0.072, "Rh": 0.056, "O": 0.072}, "rms_displacement_along_one_axis_at_0_K_Å": {"Zn": 0.041, "Sc": 0.042, "Rh": 0.03, "O": 0.051}, "rms_displacement_by_axis_at_298_K_Å": {"Zn": {"a": 0.07, "b": 0.082, "c": 0.079}, "Sc": {"a": 0.076, "b": 0.063, "c": 0.076}, "Rh": {"a": 0.053, "b": 0.058, "c": 0.057}, "O": {"a": 0.069, "b": 0.073, "c": 0.074}}}, "structure": {"cell": {"a": 6.128, "b": 6.156, "c": 8.406}, "sites": [["Zn", "4e", 0, 0.25, 0.6168], ["Sc", "4a", 0, 0, 0], ["Rh", "4c", 0.25, 0.25, 0.25], ["O", "8h", 0, 0.0238, 0.2514], ["O", "8i", 0.2301, 0.25, 0.0042]], "relaxed_in": "r²SCAN", "starting_structure": "a calculated one from the Alexandria database"}, "ground_state": {"method": "r²SCAN", "program": "dft", "energy_above_hull_meV_per_atom": 5, "magnetic_order": "none"}, "notes_on_the_results": {"notes": ["The zone's boundary is listed only where a wave doubles the cell. The softest mode there has 42% of its kinetic energy on Rh, 21% on O, 19% on Sc and 18% on Zn, and moves the atoms mostly along a. Sc moves furthest.", "The spectrum has no gap wider than 6 cm⁻¹."]}, "run_times": {"this_property": ["r²SCAN single point (14 atoms, 6×6×6 k-mesh): 14 s on 4 vCPUs (AMD EPYC).", "r²SCAN single point, 65 runs: from 12 s (14 atoms, 6×6×6 k-mesh) to 31 s (28 atoms, 108 k-points) on 16 vCPUs, summing to 24 min.", "r²SCAN DFPT permittivity and Born charges with their ground state (14 atoms, 5×5×5 k-mesh, further k-points of its own for the field's response): 37 s on 16 vCPUs (AMD EPYC).", "phonopy, phonon spectrum and thermal properties from given force constants (14 atoms): 27 s on 4 vCPUs (Intel Xeon).", "phonopy, phonon density of states from given force constants (14 atoms): 13 s on 4 vCPUs (Intel Xeon).", "phonopy, phonon dispersion from given force constants (14 atoms): 1 s on 4 vCPUs (Intel Xeon).", "Together these used 6.7 vCPU-hours."]}}